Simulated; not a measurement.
{"formula": "GdMg2", "space_group": "Fd-3m", "property": "magnetic moments under pressure", "method": {"name": "r²SCAN, from cells of slightly less and more volume with the shape and atoms relaxed, at 0 K", "program": "dft", "known_error": "In our tests of r²SCAN on three strongly magnetic metals, the net moment's fall with pressure was within 12% of the measured one in two of them, but three times too small in YFe₂, and in 29 crystals whose d ln m/d ln V was 1 or more, another meta-GGA found no magnetic order in half, and typically differed by a factor of two in the rest."}, "notes": ["The remaining notes are on the crystal's structure and ground state.", "r²SCAN can choose the wrong magnetic order in a metal."], "caution": "The crystal's structure or ground state is in some doubt; see the notes after the results.", "values": {"log_moment_slope_with_log_volume": 0.06, "hydrostatic_bulk_modulus_GPa": 42.2}, "structure": {"origin_choice": 2, "cell": {"a": 8.599}, "sites": [["Gd", "8a", 0.125, 0.125, 0.125], ["Mg", "16d", 0.5, 0.5, 0.5]], "relaxed_in": "r²SCAN", "starting_structure": "a measured one from the Crystallography Open Database"}, "ground_state": {"method": "r²SCAN", "program": "dft", "energy_above_hull_meV_per_atom": 0, "magnetic_order": "antiferromagnetic"}, "notes_on_the_results": {"notes": ["With 2% less and more volume (steps of 0.02 in ln V), and the shape and atoms relaxed, in the same magnetic order, the pressure changes by +0.87 and −0.82 GPa, which is a bulk modulus of 42.2 GPa.", "The integral of the spin density's size, which is 2.81 μB per atom, changes by −0.11% when squeezed and by +0.11% when stretched, so d ln m/d ln V is 0.06.", "The remaining notes are on the crystal's structure and ground state.", "In its magnetic order, a distortion shifts atoms by up to 0.01 Å, which is averaged out in the structure that is given."]}, "run_times": {"this_property": ["r²SCAN relaxation in a fixed cell, 5 runs (12 atoms, 256 k-points, spin-polarised): from 16 s (1 step) to 21 s (2 steps) on 16 vCPUs (AMD EPYC), summing to 91 s."]}}